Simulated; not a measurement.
{"about": "The threshold displacement energy is the least kinetic energy that one atom of a crystal has to be given for a defect to be left behind. It decides which ions and electrons damage the crystal in plasma etching, ion implantation and electron microscopy, and it depends strongly on the direction of the kick.", "case": "Si, bonded to 4 C, in SiC (4H structure), kicked in one direction (about 3° off the line of one of its bonds, away from that neighbour, 69° from pointing at a bonded neighbour)", "series": ["Displacing Si, bonded to 4 C, in SiC (4H structure), as the kick's direction (indexed in hexagonal axes) changes", "Displacing an atom A, bonded to 4 X, in crystals AX of the 4H structure, with the kick's direction fixed (about 3° off the line of one of its bonds, away from that neighbour, 69° from pointing at a bonded neighbour), as the crystal changes"], "method": "Born–Oppenheimer molecular dynamics in r²SCAN, in VASP (plane waves to 400 eV, the PAW files Si_GW, C_GW_new, the Γ point alone, no spin, and Gaussian smearing of 0.1 eV), in a cell of 192 atoms at the lattice constants of r²SCAN. One atom of the relaxed crystal is given the kick, and our own velocity Verlet integrator moves the atoms on VASP's forces. Friction on the half of the atoms that lie farthest from the kick stands in for the rest of the crystal. A trajectory ends once every atom is back on a site of its own element, though not necessarily its first one, or once the damage has stopped changing. What is left is then relaxed, and counts as damage if an atom is still out of place and the cell lies over 0.5 eV above the perfect one. The kick is raised in strides of 20%, or more while no atom gets far, and the first stride that leaves damage is halved. Where an atom first went over 1.8 bonds and came back, at under two thirds of the threshold, the kicks 9.5% on either side are tried too. Of this element's two sites, the struck one is that with an atom of the other element 3.15 Å away along c.", "limits": "The nuclei are classical and start at rest, with no thermal or zero-point motion, which would blur the threshold. The electrons stay in their lowest state without spin, so excited states and doping play no part. The cell as a whole is neutral, though a vacancy and an interstitial in it can take opposite charges. Damage counts as lasting if it's still there at the end, however small the barrier to its healing, so much of it may not survive at room temperature. A stronger kick doesn't always leave more damage, and a narrow window of damage can be missed between the kicks that were tried, or below them.", "tests_of_the_method": "The cell's size, the friction and the rules for ending a trajectory were tested without DFT, on 180 thresholds in eight classical models of Si, diamond, SiC, GaN, CdTe, quartz and MgO, against longer runs in cells of about 4,000 atoms with no friction, and with the damage relaxed in both. Of the thresholds for any damage, 60% were the same and 86% within 20%, but 8% differed by over a factor of 1.5, and those for a vacancy and an interstitial did about as well. In the same models a search in steps of 9.5% found a lower window of damage in a tenth of the cases, a median 30% lower. The PAW files' errors at short range are from two free atoms' energy in r²SCAN, in VASP at 400 eV, less that with all electrons, in PySCF. Of 24 relaxed vacancy–interstitial pairs that were drawn at random (in Al2O3, AlN, GaAs, Ge, MgO, Si3N4, SiC, SiGe, SiO2), and run for 0.5 ps at about 250 K, 24 lasted. ", "lab_check": "In tetrahedral semiconductors this method passed its check against measurements. It sets r²SCAN's least threshold for a vacancy and an interstitial, over 10 to 16 directions, against one study's least threshold for each atom, as measured by irradiation with electrons: Si in Si, 10.4 against 12.9 eV (−19%, Loferski and Rappaport, Phys. Rev. 111, 432 (1958)); Ge in Ge, 9.52 against 14.5 eV (−34%, Loferski and Rappaport, Phys. Rev. 111, 432 (1958)); C in diamond, 31.1 against 35 eV (−11%, Phys. Rev. B 14, 3690 (1976)); C in SiC (3C), 18 against 21 eV (−14%, Limoge, C. R. Physique 9, 370 (2008)); As in GaAs, 10.4 against 10 eV (+4%, Barry et al., IEEE Trans. Nucl. Sci. 37, 1726 (1990)); P in InP, 10.4 against 8 eV (+30%, Massarani and Bourgoin, Phys. Rev. B 34, 2470 (1986)); Ga in GaN, 23.7 against 19 eV (+25%, IEEE Trans. Nucl. Sci. (2002)). The median error is 19%, against a pass mark of 25%. Of the 13 pairs whose measured values differ by a factor of 1.5 or more, 11 are in the right order, against a mark of 80%, and the error in their log ratios is 32% of those ratios' size, against a mark of 50%. Our rule for an empty site was changed after InP's first results had been seen. That is 7 of the 14 atoms that were planned, and the rest were left out for their cost and their little use in chips. Indium in InP wasn't among them, as its two measurements disagree (3 to 4 eV, and 6.7), but our 10.4 eV is at least 55% over both, and with 6.7 the pairs' order would just miss its mark. Our damage may be among any element and has to last only a picosecond or less, whereas a measurement is put down to one element, and sees only defects that last far longer.", "crystal_in_r²SCAN": {"name": "SiC (4H structure)", "axes_in_which_directions_are_indexed_Å": {"a": [3.077, 0.0, 0.0], "b": [-1.539, 2.665, 0.0], "c": [0.0, 0.0, 10.075]}, "volume_per_atom_Å³": 10.33, "masses_Da": {"Si": 28.08, "C": 12.01}, "shortest_distance_between_the_supercell's_images_Å": 13.7, "the_struck_atom's_bonds_Å": {"C": [1.88, 1.88, 1.88, 1.89]}, "the_struck_atom's_Bader_charge": 2.74, "mean_Bader_charges": {"Si": 2.74, "C": -2.74}}, "direction": {"name": "about 3° off the line of one of its bonds, away from that neighbour, 69° from pointing at a bonded neighbour", "unit_vector": [-0.043, 0.932, 0.359], "atoms_near_its_line": [{"element": "C", "ahead_Å": 0.54, "aside_Å": 1.8}, {"element": "C", "ahead_Å": 0.67, "aside_Å": 1.76}, {"element": "C", "ahead_Å": 0.68, "aside_Å": 1.76}, {"element": "Si", "ahead_Å": 2.55, "aside_Å": 1.72}, {"element": "Si", "ahead_Å": 2.56, "aside_Å": 1.72}, {"element": "C", "ahead_Å": 3.09, "aside_Å": 1.86}, {"element": "C", "ahead_Å": 3.1, "aside_Å": 1.86}, {"element": "C", "ahead_Å": 3.23, "aside_Å": 1.62}]}, "threshold_displacement_energy_in_r²SCAN": {"for_any_lasting_damage": {"eV": 23.7, "between_eV": [22.6, 24.8]}, "for_a_vacancy_and_an_interstitial": {"eV": 23.7, "between_eV": [22.6, 24.8]}, "about": "Each is the middle of the two kicks that it lies between. The second needs an empty site: one that is left over when as many sites as possible are each given an atom of their own, within 0.8 of their shortest bond, or 0.65 for an atom of another element that has a nearer site. The second is usually sought up to three times the first, or 153 eV. The first also counts switched bonds and swapped atoms, if they cost over 0.5 eV. Either counts damage among any of the crystal's elements, and not only the struck one."}, "kicks_tried_in_r²SCAN": [{"kick_eV": 11.9, "outcome": "no damage: the crystal healed", "farthest_move_of_the_struck_atom_Å": 1.69, "most_kinetic_energy_of_another_atom_eV": 3.1, "fs": 118, "steps": 51, "drift_in_energy_as_percent_of_the_kick": 0.4}, {"kick_eV": 14.3, "outcome": "no damage: the crystal healed", "farthest_move_of_the_struck_atom_Å": 1.9, "most_kinetic_energy_of_another_atom_eV": 4.0, "fs": 149, "steps": 70, "drift_in_energy_as_percent_of_the_kick": -0.1}, {"kick_eV": 17.2, "outcome": "no damage: the crystal healed", "farthest_move_of_the_struck_atom_Å": 2.15, "most_kinetic_energy_of_another_atom_eV": 5.2, "fs": 155, "steps": 77, "drift_in_energy_as_percent_of_the_kick": 0.3}, {"kick_eV": 20.6, "outcome": "no damage: the crystal healed", "farthest_move_of_the_struck_atom_Å": 2.47, "most_kinetic_energy_of_another_atom_eV": 7.1, "fs": 161, "steps": 95, "drift_in_energy_as_percent_of_the_kick": -0.1}, {"kick_eV": 22.6, "outcome": "no damage: the crystal healed", "farthest_move_of_the_struck_atom_Å": 2.7, "most_kinetic_energy_of_another_atom_eV": 8.6, "fs": 170, "steps": 105, "drift_in_energy_as_percent_of_the_kick": -0.2}, {"kick_eV": 24.8, "outcome": "damage (empty sites: 1 Si; atoms between sites or sharing one: 1 Si)", "farthest_move_of_the_struck_atom_Å": 3.93, "most_kinetic_energy_of_another_atom_eV": 1.6, "stored_energy_eV": 14.27, "fs": 367, "steps": 131, "drift_in_energy_as_percent_of_the_kick": 0.1}], "course_of_the_weakest_damaging_kick_in_r²SCAN": {"kick_eV": 24.8, "columns": ["fs", "the struck atom's distance from its site, Å", "its kinetic energy, eV", "the cell's potential energy, eV"], "rows": [[3.45, 0.44, 23.01, 1.79], [5.18, 0.66, 21.48, 3.28], [7.87, 0.98, 19.07, 5.52], [11.68, 1.39, 15.07, 9.05], [17.05, 1.87, 8.88, 13.22], [25.52, 2.4, 3.52, 15.31], [38.94, 2.85, 0.73, 19.49], [55.05, 3.07, 0.06, 21.41], [84.29, 3.0, 0.02, 18.95], [123.28, 3.34, 0.39, 19.12], [185.01, 3.89, 0.17, 17.75], [275.99, 3.63, 0.04, 16.6]], "highest_potential_energy": {"eV": 21.68, "as_percent_of_the_kick": 87, "fs": 48.5, "the_struck_atom's_distance_from_its_site_Å": 3.01}, "most_kinetic_energy_of_another_atom": {"element": "Si", "eV": 1.59, "fs": 23.9}, "closest_approaches_Å": {"C–C": 2.65, "C–Si": 1.62, "Si–Si": 1.97}, "error_of_the_PAW_files_for_two_free_atoms_that_close_as_percent_of_the_kick": "No two atoms came within the range that was tested."}, "what_it_leaves_in_r²SCAN": {"kick_eV": 24.8, "the_struck_atom_ends": "between sites, 3.7 Å from its start", "empty_sites": [{"element": "Si", "from_the_struck_atom's_site_Å": 0.0}], "atoms_out_of_place": 1, "those_atoms": [{"atom": "the struck Si (number 0)", "moved_Å": 3.69, "nearest_site": "C", "from_that_site_Å": 1.85, "from_the_nearest_empty_site_or_its_periodic_image_Å": 3.69, "neighbours_Å": [["C", 1.81], ["C", 1.81], ["C", 1.81], ["C", 1.87], ["Si", 2.39], ["Si", 2.4], ["Si", 2.4], ["Si", 2.41]]}], "atoms_that_took_a_like_atom's_site": 0, "stored_energy_eV": 14.27, "stored_as_percent_of_the_kick": 58}, "energies_by_method": {"about": "Single points in VASP, without spin, on the r²SCAN structures from the kick of 24.8 eV, each less the perfect cell's energy in the same method. They show how far the methods agree on the energies behind the threshold, and aren't thresholds themselves.", "potential_energy_of_its_highest_frame": {"r²SCAN": {"eV": 21.68}, "PBEsol": {"eV": 20.31, "percent_over_r²SCAN": -6.3}, "RPBE": {"eV": 20.7, "percent_over_r²SCAN": -4.5}, "HSE06": {"eV": 21.96, "percent_over_r²SCAN": 1.3}, "with_other_settings": {"r²SCAN on four k-points": {"eV": 21.66, "percent_over_r²SCAN": -0.1}, "r²SCAN at 900 eV, with the PAW files Si_GW, C_h_GW": {"eV": 21.71, "percent_over_r²SCAN": 0.1}}, "the_methods_agree_on_its_sign": true}, "energy_stored_in_the_relaxed_damage": {"r²SCAN": {"eV": 14.27}, "PBEsol": {"eV": 13.67, "percent_over_r²SCAN": -4.2}, "RPBE": {"eV": 13.93, "percent_over_r²SCAN": -2.4}, "HSE06": {"eV": 14.52, "percent_over_r²SCAN": 1.7}, "with_other_settings": {"r²SCAN on four k-points": {"eV": 14.25, "percent_over_r²SCAN": -0.2}, "r²SCAN at 900 eV, with the PAW files Si_GW, C_h_GW": {"eV": 14.29, "percent_over_r²SCAN": 0.1}}, "the_methods_agree_on_its_sign": true}, "spin": "In r²SCAN, a start from parallel moments on the atoms around the damage finds no lower state with spin."}, "projectiles_from_r²SCAN's_threshold_for_any_damage": {"about": "The least energy with which each could hand a free atom of this element 23.7 eV, in one head-on collision. These aren't a real ion's thresholds: it loses energy on its way in and pushes on several atoms at once, but in a compound can hand on more by way of another element's atom.", "ions_eV": {"H": 177.0, "He": 54.3, "B": 29.5, "F": 24.6, "Ar": 24.4, "As": 29.9, "Xe": 40.8}, "electron_keV": 245.0}, "repeats": [{"method": "RPBE in place of r²SCAN, at its own lattice constants", "about": "Its search began at the main one's two deciding kicks, and has the same steps of 9.5%, so a smaller change may not show. Even two runs of one kick with the same settings can end differently, as tiny differences grow, so a change needn't come from what was altered.", "threshold_for_any_lasting_damage_eV": 28.4, "percent_over_the_main_one": 20, "kicks_that_left_no_damage_eV": [22.6, 24.8, 27.1], "kicks_that_left_damage_eV": [29.7]}], "structures": {"about": "Lengths are in Å, positions are Cartesian, and atoms are counted from 0.", "primitive_cell": {"symbols": ["Si", "Si", "Si", "Si", "C", "C", "C", "C"], "cell": [[3.0771, 0.0, 0.0], [-1.5386, 2.6649, 0.0], [0.0, 0.0, 10.075]], "positions": [[1.5386, 2.6649, 10.0748], [0.0, 0.0, 5.0373], [0.0, 1.7766, 2.519], [1.5386, 0.8883, 7.5565], [0.0, 0.0, 1.8881], [0.0, 0.0, 6.9256], [0.0, 1.7766, 4.4136], [1.5386, 0.8883, 9.4511]]}, "struck_atom_of_the_primitive_cell": 0, "supercell_in_primitive_vectors": [[-3, 0, 1], [3, 0, 1], [5, 4, 0]], "struck_atom_of_the_supercell": {"number": 0, "starts_at": [-4.616, 2.665, 20.15]}, "supercell_after_the_kick_of_24.8_eV": {"symbols": ["Si", "Si", "Si", "Si", "C", "C", "C", "C", "Si", "Si", "Si", "Si", "C", "C", "C", "C", "Si", "Si", "Si", "Si", "C", "C", "C", "C", "Si", "Si", "Si", "Si", "C", "C", "C", "C", "Si", "Si", "Si", "Si", "C", "C", "C", "C", "Si", "Si", "Si", "Si", "C", "C", "C", "C", "Si", "Si", "Si", "Si", "C", "C", "C", "C", "Si", "Si", "Si", "Si", "C", "C", "C", "C", "Si", "Si", "Si", "Si", "C", "C", "C", "C", "Si", "Si", "Si", "Si", "C", "C", "C", "C", "Si", "Si", "Si", "Si", "C", "C", "C", "C", "Si", "Si", "Si", "Si", "C", "C", "C", "C", "Si", "Si", "Si", "Si", "C", "C", "C", "C", "Si", "Si", "Si", "Si", "C", "C", "C", "C", "Si", "Si", "Si", "Si", "C", "C", "C", "C", "Si", "Si", "Si", "Si", "C", "C", "C", "C", "Si", "Si", "Si", "Si", "C", "C", "C", "C", "Si", "Si", "Si", "Si", "C", "C", "C", "C", "Si", "Si", "Si", "Si", "C", "C", "C", "C", "Si", "Si", "Si", "Si", "C", "C", "C", "C", "Si", "Si", "Si", "Si", "C", "C", "C", "C", "Si", "Si", "Si", "Si", "C", "C", "C", "C", "Si", "Si", "Si", "Si", "C", "C", "C", "C", "Si", "Si", "Si", "Si", "C", "C", "C", "C"], "cell": [[-9.2314, 0.0, 10.075], [9.2314, 0.0, 10.075], [9.2314, 10.6595, 0.0]], "positions": [[-4.62, 6.15, 21.38], [-6.17, 0.01, 15.12], [-6.15, 1.78, 12.6], [-4.62, 0.88, 17.69], [-6.16, -0.02, 11.96], [-6.16, 0.0, 16.98], [-6.15, 1.77, 14.48], [-4.62, 0.71, 19.46], [-1.57, 2.66, 20.12], [-3.07, 0.01, 15.12], [-3.08, 1.78, 12.6], [-1.55, 0.89, 17.63], [-3.08, -0.02, 11.96], [-3.07, 0.0, 16.98], [-3.08, 1.77, 14.48], [-1.54, 0.88, 19.52], [-2.91, 5.2, 19.98], [-4.62, 2.66, 15.13], [-4.62, 4.44, 12.59], [-3.08, 3.52, 17.65], [-4.62, 2.66, 11.96], [-4.62, 2.66, 16.99], [-4.62, 4.44, 14.48], [-2.93, 3.58, 19.43], [1.57, 2.66, 10.05], [-0.01, 0.0, 5.04], [-0.02, 1.78, 2.52], [1.55, 0.89, 7.56], [-0.01, 0.01, 1.88], [0.0, 0.0, 6.93], [0.0, 1.78, 4.41], [1.54, 0.88, 9.45], [1.54, 2.67, 20.15], [0.01, 0.0, 15.12], [0.02, 1.78, 12.59], [1.53, 0.89, 17.63], [0.01, 0.01, 11.96], [0.0, 0.0, 17.0], [0.0, 1.78, 14.48], [1.53, 0.89, 19.53], [0.02, 5.31, 20.14], [-1.54, 2.65, 15.11], [-1.54, 4.43, 12.6], [-0.02, 3.54, 17.64], [-1.54, 2.66, 11.96], [-1.54, 2.65, 16.98], [-1.54, 4.44, 14.49], [0.03, 3.54, 19.54], [-1.51, 8.02, 20.15], [-3.08, 5.33, 15.11], [-3.08, 7.11, 12.59], [-1.53, 6.22, 17.61], [-3.07, 5.33, 11.96], [-3.08, 5.33, 17.0], [-3.08, 7.11, 14.49], [-1.49, 6.27, 19.52], [4.62, 2.67, 20.15], [3.07, 0.0, 15.11], [3.11, 1.77, 12.58], [4.62, 0.89, 17.63], [3.07, -0.01, 11.96], [3.08, 0.0, 17.0], [3.06, 1.76, 14.51], [4.62, 0.89, 19.53], [3.08, 5.33, 20.15], [1.54, 2.65, 15.12], [1.51, 4.4, 12.6], [3.08, 3.55, 17.64], [1.55, 2.67, 11.96], [1.53, 2.67, 17.01], [1.55, 4.44, 14.48], [3.08, 3.55, 19.53], [1.54, 7.99, 20.15], [0.0, 5.32, 15.12], [-0.03, 7.1, 12.6], [1.53, 6.22, 17.65], [0.02, 5.33, 11.96], [0.0, 5.32, 17.0], [0.0, 7.1, 14.5], [1.54, 6.21, 19.53], [0.02, 10.67, 20.14], [-1.54, 8.0, 15.11], [-1.55, 9.78, 12.59], [0.0, 8.89, 17.64], [-1.54, 7.99, 11.97], [-1.53, 8.0, 17.0], [-1.54, 9.77, 14.49], [0.0, 8.89, 19.53], [7.69, 2.67, 20.15], [6.16, 0.0, 15.11], [6.12, 1.77, 12.58], [7.7, 0.89, 17.63], [6.16, -0.01, 11.96], [6.16, 0.0, 17.0], [6.18, 1.76, 14.51], [7.7, 0.89, 19.53], [6.15, 5.33, 20.15], [4.62, 2.63, 15.1], [4.61, 4.22, 12.72], [6.16, 3.55, 17.64], [4.62, 2.61, 12.11], [4.62, 2.66, 17.0], [4.62, 4.46, 14.55], [6.15, 3.55, 19.53], [4.62, 8.01, 20.15], [3.07, 5.33, 15.15], [2.94, 7.17, 12.71], [4.62, 6.23, 17.65], [3.11, 5.37, 11.95], [3.07, 5.33, 17.02], [3.07, 7.12, 14.53], [4.62, 6.22, 19.53], [3.12, 10.69, 20.13], [1.51, 8.01, 15.15], [1.51, 9.8, 12.6], [3.08, 8.9, 17.66], [1.51, 8.02, 11.97], [1.53, 8.0, 17.02], [1.53, 9.77, 14.49], [3.05, 8.86, 19.54], [9.21, 5.31, 20.14], [7.69, 2.65, 15.12], [7.72, 4.4, 12.6], [9.25, 3.54, 17.64], [7.68, 2.67, 11.95], [7.7, 2.67, 17.01], [7.68, 4.44, 14.48], [9.21, 3.54, 19.54], [7.69, 7.99, 20.15], [6.16, 5.33, 15.15], [6.29, 7.17, 12.71], [7.7, 6.22, 17.64], [6.12, 5.37, 11.95], [6.16, 5.33, 17.02], [6.16, 7.12, 14.53], [7.7, 6.21, 19.53], [6.11, 10.68, 20.13], [4.62, 8.02, 15.15], [4.62, 9.81, 12.61], [6.16, 8.9, 17.66], [4.62, 7.91, 11.94], [4.62, 8.0, 17.02], [4.62, 9.76, 14.48], [6.18, 8.86, 19.54], [12.14, 5.2, 19.98], [10.77, 2.65, 15.11], [10.77, 4.43, 12.6], [12.31, 3.52, 17.65], [10.77, 2.66, 11.96], [10.77, 2.65, 16.98], [10.77, 4.44, 14.49], [12.16, 3.58, 19.43], [10.74, 8.02, 20.15], [9.23, 5.32, 15.12], [9.26, 7.1, 12.6], [10.76, 6.22, 17.61], [9.22, 5.33, 11.96], [9.23, 5.32, 17.0], [9.23, 7.1, 14.5], [10.73, 6.27, 19.52], [9.21, 10.67, 20.14], [7.72, 8.01, 15.15], [7.72, 9.8, 12.6], [9.23, 8.89, 17.64], [7.72, 8.02, 11.96], [7.7, 8.0, 17.02], [7.7, 9.77, 14.49], [9.23, 8.89, 19.53], [13.85, 8.14, 20.02], [12.31, 5.33, 15.11], [12.32, 7.11, 12.59], [13.85, 6.2, 17.57], [12.3, 5.33, 11.96], [12.31, 5.33, 17.0], [12.31, 7.11, 14.49], [13.85, 6.24, 19.56], [12.3, 10.69, 20.14], [10.77, 8.0, 15.11], [10.79, 9.78, 12.59], [12.29, 8.89, 17.61], [10.77, 7.99, 11.97], [10.77, 8.0, 17.0], [10.77, 9.76, 14.49], [12.28, 8.91, 19.51], [15.4, 10.69, 20.14], [13.85, 8.0, 15.1], [13.85, 9.78, 12.59], [15.4, 8.89, 17.61], [13.85, 7.99, 11.96], [13.85, 8.0, 17.02], [13.85, 9.77, 14.5], [15.41, 8.91, 19.51]]}}, "run_times": ["r²SCAN relaxation of the crystal's own cell in VASP (8 atoms): 116 s on 16 vCPUs (AMD EPYC).", "r²SCAN relaxation in VASP (192 atoms): 622 s on 32 vCPUs (AMD EPYC).", "a leg of a r²SCAN trajectory in VASP, 11 runs (192 atoms): 285 to 3,709 s each on 32 vCPUs (AMD EPYC, Intel Xeon).", "r²SCAN relaxation after a trajectory, in VASP (192 atoms): 406 s on 32 vCPUs (AMD EPYC).", "single points in VASP (r²SCAN, PBEsol, RPBE), 3 runs (192 atoms): 227 to 808 s each on 32 vCPUs (AMD EPYC, Intel Xeon).", "single point in VASP (r²SCAN), 7 runs (192 atoms): 334 to 494 s each on 32 vCPUs (AMD EPYC, Intel Xeon).", "single points in VASP (r²SCAN, HSE06), 3 runs (192 atoms): 1,263 to 1,336 s each on 32 vCPUs (AMD EPYC).", "r²SCAN single point in VASP, with Bader's charges by critic2 (192 atoms): 201 s on 32 vCPUs (AMD EPYC).", "RPBE relaxation of the crystal's own cell in VASP (8 atoms): 67 s on 16 vCPUs (AMD EPYC).", "RPBE relaxation in VASP (192 atoms): 249 s on 32 vCPUs (AMD EPYC).", "a leg of a RPBE trajectory in VASP, 4 runs (192 atoms): 2,346 to 3,137 s each on 32 vCPUs (AMD EPYC, Intel Xeon).", "RPBE relaxation after a trajectory, in VASP (192 atoms): 354 s on 32 vCPUs (AMD EPYC)."]}